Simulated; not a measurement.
{"series": "On fluorides and fluorinated surfaces, a metal atom takes 1 CF₃COO in exchange for the surface's halide", "what_changes": "the surface", "about": "These values are gathered from the members' own records, and the series may have further members that aren't given here. A pair of members is compared in the methods that have both. The methods disagree on it if two put it in opposite orders, each by more than any stated margin, and it's otherwise too close to tell if one is within that margin. Signs are counted likewise. A percentage is null where the mean size is within the margin. Agreement between methods doesn't show that they're right.", "quantities": [{"quantity": "the energy to take up the last ligand from its acid, in eV", "methods_and_checks": ["A model of a step in thermal atomic layer etching. Materials and reagents are varied systematically, so this pair needn't be a known or workable etch. Each value is the energy of its equation's right side less the left, so a large positive one is a very unfavourable step. What isn't in square brackets is a gas. Each gas is the one written molecule, though some would condense or form dimers, as those of Al and Ga do strongly. Plane-wave PAW DFT, with no zero-point terms. Learned potentials proposed the structures, r²SCAN+rVV10 converged them, and any other method is a single point on those. RPBE has no dispersion term, so can put a state that dispersion binds, as it does a large adsorbed molecule, far too high. This sort missed our check against the temperatures at which chlorosilanes and TiCl₄ begin to etch fluoride powders, which tests only an order. Over 17 cases, the energy of an atom's whole removal from one flat face in r²SCAN+rVV10 put 28 of 38 like pairs (74%) in the measured order, where the mark was 75% and chance gives 50%. Those cases rest on seven slabs, and no other ligand or sort of surface was tested. With two or more ligands on the atom, one search alone can miss a far lower form. "], "members": [{"member": "GaF₃(01-12) at its fivefold site", "note": "[surface] + CF₃COOH → [Ga with 1 CF₃COO] + HF.", "r²SCAN+rVV10": -1.07, "HSE06-D3(BJ)": -0.98, "rev-vdW-DF2": -0.87, "RPBE": -0.31, "ωB97M-V": -1.07}, {"member": "HfF₄(100)", "note": "[surface] + CF₃COOH → [Hf with 1 CF₃COO] + HF.", "r²SCAN+rVV10": -0.49, "HSE06-D3(BJ)": -0.43, "rev-vdW-DF2": -0.28, "RPBE": 0.42, "ωB97M-V": -0.51}, {"member": "InF₃(01-12)", "note": "[surface] + CF₃COOH → [In with 1 CF₃COO] + HF.", "r²SCAN+rVV10": -0.68, "HSE06-D3(BJ)": -0.72, "rev-vdW-DF2": -0.61, "RPBE": -0.28, "ωB97M-V": -0.69}, {"member": "LaF₃(0001)", "note": "[surface] + CF₃COOH → [La with 1 CF₃COO] + HF.", "r²SCAN+rVV10": -0.27, "HSE06-D3(BJ)": -0.24, "rev-vdW-DF2": -0.14, "RPBE": 0.48, "ωB97M-V": -0.33}, {"member": "LiF(100)", "note": "[surface] + CF₃COOH → [Li with 1 CF₃COO] + HF.", "r²SCAN+rVV10": 0.26, "HSE06-D3(BJ)": 0.19, "rev-vdW-DF2": 0.34, "RPBE": 0.73, "ωB97M-V": 0.26}, {"member": "MgF₂(110)", "note": "[surface] + CF₃COOH → [Mg with 1 CF₃COO] + HF.", "r²SCAN+rVV10": -0.46, "HSE06-D3(BJ)": -0.46, "rev-vdW-DF2": -0.35, "RPBE": 0.11, "ωB97M-V": -0.5}, {"member": "ScF₃(100) at its fivefold site", "note": "[surface] + CF₃COOH → [Sc with 1 CF₃COO] + HF. Its own record lists a doubt.", "r²SCAN+rVV10": -0.75, "HSE06-D3(BJ)": -0.74, "rev-vdW-DF2": -0.61, "RPBE": -0.18, "ωB97M-V": -0.82}, {"member": "SnF₄(001)", "note": "[surface] + CF₃COOH → [Sn with 1 CF₃COO] + HF.", "r²SCAN+rVV10": 0.08, "HSE06-D3(BJ)": 0.15, "rev-vdW-DF2": 0.11, "RPBE": 0.54, "ωB97M-V": 0.05}, {"member": "SrF₂(111)", "note": "[surface] + CF₃COOH → [Sr with 1 CF₃COO] + HF.", "r²SCAN+rVV10": -0.14, "HSE06-D3(BJ)": -0.19, "rev-vdW-DF2": -0.06, "RPBE": 0.33, "ωB97M-V": -0.15}, {"member": "ZnF₂(110)", "note": "[surface] + CF₃COOH → [Zn with 1 CF₃COO] + HF.", "r²SCAN+rVV10": -0.65, "HSE06-D3(BJ)": -0.58, "rev-vdW-DF2": -0.52, "RPBE": 0.03, "ωB97M-V": -0.67}, {"member": "fluorinated monoclinic HfO₂(-111), with 18.3 F per nm²", "note": "[surface] + CF₃COOH → [Hf with 1 CF₃COO] + HF. It starts from a rebuilt surface, 1.19 eV below the prepared one in r²SCAN+rVV10, in which the Hf atom has already come out onto the surface, 6.3 Å from its site, and has 6 F as neighbours. An O and an F have also traded sites 8 Å from that atom, which gives 0.2 eV of that gain. With 1 CF₃COO, 1 of the surface's own O has changed site. That state's energy includes this, on which the methods can differ much. With 1 CF₃COO, the Hf atom has moved 6.6 Å from its place in the rebuilt surface. The whole face can rebuild to a lower form. Its own record lists a doubt.", "r²SCAN+rVV10": -0.45, "HSE06-D3(BJ)": -0.33, "rev-vdW-DF2": -0.1, "RPBE": 1.16, "ωB97M-V": -0.5}, {"member": "fluorinated monoclinic ZrO₂(-111), with 18.0 F per nm²", "note": "[surface] + CF₃COOH → [Zr with 1 CF₃COO] + HF. It starts from a rebuilt surface, 0.85 eV below the prepared one in r²SCAN+rVV10, in which the Zr atom has already come out onto the surface, 6.4 Å from its site, and has 6 F as neighbours. An O and an F have also traded sites 8 Å from that atom, which gives 0.2 eV of that gain. With 1 CF₃COO, 1 of the surface's own O has changed site. That state's energy includes this, on which the methods can differ much. With 1 CF₃COO, the Zr atom has moved 6.7 Å from its place in the rebuilt surface. The whole face can rebuild to a lower form. Its own record lists a doubt.", "r²SCAN+rVV10": -0.4, "HSE06-D3(BJ)": -0.4, "rev-vdW-DF2": -0.14, "RPBE": 1.1, "ωB97M-V": -0.53}, {"member": "fluorinated rutile SnO₂(110), with 9.3 F per nm²", "note": "[surface] + CF₃COOH → [Sn with 1 CF₃COO] + HF. Its own record lists a doubt.", "r²SCAN+rVV10": 0.09, "HSE06-D3(BJ)": 0.08, "rev-vdW-DF2": 0.11, "RPBE": 0.54}, {"member": "fluorinated wurtzite ZnO(10-10), with 11.9 F per nm²", "note": "[surface] + CF₃COOH → [Zn with 1 CF₃COO] + HF. With 1 CF₃COO, 1 of the surface's own O has changed site. That state's energy includes this, on which the methods can differ much. With 1 CF₃COO, the Zn atom has moved 4.9 Å from its site, and is already partly removed. The whole face can rebuild to a lower form.", "r²SCAN+rVV10": -0.7, "HSE06-D3(BJ)": -0.5, "rev-vdW-DF2": -0.26, "ωB97M-V": -0.64}, {"member": "fluorinated α-Al₂O₃(0001), with 10.2 F per nm²", "note": "[surface] + CF₃COOH → [Al with 1 CF₃COO] + HF. It starts from a rebuilt surface, 0.97 eV below the prepared one in r²SCAN+rVV10, in which the Al atom has moved 5.5 Å and has 3 F and 3 O as neighbours. Its own record lists a doubt.", "r²SCAN+rVV10": -0.79, "HSE06-D3(BJ)": -0.87, "rev-vdW-DF2": -0.7, "RPBE": -0.45, "ωB97M-V": -0.8}, {"member": "fluorinated α-Al₂O₃(0001), with 15.3 F per nm²", "note": "[surface] + CF₃COOH → [Al with 1 CF₃COO] + HF. Its own record lists a doubt.", "r²SCAN+rVV10": 0.84, "HSE06-D3(BJ)": 0.81, "rev-vdW-DF2": 0.87, "RPBE": 1.44, "ωB97M-V": 0.74}, {"member": "fluorinated β-Ga₂O₃(010), with 11.6 F per nm²", "note": "[surface] + CF₃COOH → [Ga with 1 CF₃COO] + HF. The whole face can rebuild to a lower form.", "r²SCAN+rVV10": -1.01, "HSE06-D3(BJ)": -0.97, "rev-vdW-DF2": -0.82, "RPBE": -0.36, "ωB97M-V": -1.01}, {"member": "α-AlF₃(01-12) at its fivefold site", "note": "[surface] + CF₃COOH → [Al with 1 CF₃COO] + HF.", "r²SCAN+rVV10": -1.06, "HSE06-D3(BJ)": -1.0, "rev-vdW-DF2": -0.91, "RPBE": -0.36, "ωB97M-V": -1.07}, {"member": "α-AlF₃(01-12) at its sixfold site", "note": "[surface] + CF₃COOH → [Al with 1 CF₃COO] + HF.", "r²SCAN+rVV10": -1.06, "HSE06-D3(BJ)": -1.0, "rev-vdW-DF2": -0.91, "RPBE": -0.37, "ωB97M-V": -1.08}, {"member": "α-AlF₃(01-12) with one added AlF₃ unit", "note": "[surface] + CF₃COOH → [Al with 1 CF₃COO] + HF. With 1 CF₃COO, the Al atom has moved 4.6 Å from its site. By a learned potential, the surface with 1 CF₃COO on its Al atom and 1 F fewer is metastable by about 0.6 eV.", "r²SCAN+rVV10": -0.5, "HSE06-D3(BJ)": -0.5, "rev-vdW-DF2": -0.5, "RPBE": -0.12, "ωB97M-V": -0.56}, {"member": "α-cristobalite SiO₂(101) with 4.9 F per nm²", "note": "[surface] + CF₃COOH → [Si with 1 CF₃COO] + HF.", "HSE06-D3(BJ)": 0.5, "rev-vdW-DF2": 0.54, "RPBE": 0.81, "ωB97M-V": 0.49}, {"member": "β-Si₃N₄(0001) with 6.0 F and 6.0 NH per nm²", "note": "[surface] + CF₃COOH → [Si with 1 CF₃COO] + HF. Its own record lists a doubt.", "r²SCAN+rVV10": 0.45, "HSE06-D3(BJ)": 0.38, "rev-vdW-DF2": 0.43, "RPBE": 0.81, "ωB97M-V": 0.37}, {"member": "β-ZrF₄(100)", "note": "[surface] + CF₃COOH → [Zr with 1 CF₃COO] + HF.", "r²SCAN+rVV10": -0.41, "HSE06-D3(BJ)": -0.37, "rev-vdW-DF2": -0.22, "RPBE": 0.47, "ωB97M-V": -0.43}, {"member": "β-ZrF₄(100) with one added ZrF₄ unit", "note": "[surface] + CF₃COOH → [Zr with 1 CF₃COO] + HF. It starts from a rebuilt surface, 0.06 eV below the prepared one in r²SCAN+rVV10, in which the Zr atom has 6 F as neighbours. HSE06-D3(BJ), rev-vdW-DF2 and above all RPBE put the prepared surface below the rebuilt one, which shifts their values wherever only one side is rebuilt. With 1 CF₃COO, 1 of the surface's own F has gone to a new site, and that state's energy includes this, on which the methods can differ much.", "r²SCAN+rVV10": -0.56, "HSE06-D3(BJ)": -0.65, "rev-vdW-DF2": -0.52, "RPBE": -0.26, "ωB97M-V": -0.58}]}, {"quantity": "the energy for the atom to leave with its ligands, in eV", "methods_and_checks": ["A model of a step in thermal atomic layer etching. Materials and reagents are varied systematically, so this pair needn't be a known or workable etch. Each value is the energy of its equation's right side less the left, so a large positive one is a very unfavourable step. What isn't in square brackets is a gas. Each gas is the one written molecule, though some would condense or form dimers, as those of Al and Ga do strongly. Plane-wave PAW DFT, with no zero-point terms. Learned potentials proposed the structures, r²SCAN+rVV10 converged them, and any other method is a single point on those. RPBE has no dispersion term, so can put a state that dispersion binds, as it does a large adsorbed molecule, far too high. This sort missed our check against the temperatures at which chlorosilanes and TiCl₄ begin to etch fluoride powders, which tests only an order. Over 17 cases, the energy of an atom's whole removal from one flat face in r²SCAN+rVV10 put 28 of 38 like pairs (74%) in the measured order, where the mark was 75% and chance gives 50%. Those cases rest on seven slabs, and no other ligand or sort of surface was tested. With two or more ligands on the atom, one search alone can miss a far lower form. "], "members": [{"member": "GaF₃(01-12) at its fivefold site", "note": "[Ga with 1 CF₃COO] → [vacancy] + GaF₂(CF₃COO). In r²SCAN+rVV10 the vacancy can heal by 1.1 eV.", "r²SCAN+rVV10": 5.48, "HSE06-D3(BJ)": 4.9, "rev-vdW-DF2": 4.34, "RPBE": 2.43, "ωB97M-V": 5.31}, {"member": "HfF₄(100)", "note": "[Hf with 1 CF₃COO] → [vacancy] + HfF₃(CF₃COO).", "r²SCAN+rVV10": 4.38, "HSE06-D3(BJ)": 3.92, "rev-vdW-DF2": 3.28, "RPBE": 0.84, "ωB97M-V": 4.42}, {"member": "InF₃(01-12)", "note": "[In with 1 CF₃COO] → [vacancy] + InF₂(CF₃COO).", "r²SCAN+rVV10": 4.98, "HSE06-D3(BJ)": 4.61, "rev-vdW-DF2": 3.99, "RPBE": 2.42, "ωB97M-V": 4.85}, {"member": "LaF₃(0001)", "note": "[La with 1 CF₃COO] → [vacancy] + LaF₂(CF₃COO).", "r²SCAN+rVV10": 6.31, "HSE06-D3(BJ)": 5.82, "rev-vdW-DF2": 5.25, "RPBE": 2.45, "ωB97M-V": 6.51}, {"member": "LiF(100)", "note": "[Li with 1 CF₃COO] → [vacancy] + Li(CF₃COO).", "r²SCAN+rVV10": 3.27, "HSE06-D3(BJ)": 3.38, "rev-vdW-DF2": 2.88, "RPBE": 1.96, "ωB97M-V": 3.19}, {"member": "MgF₂(110)", "note": "[Mg with 1 CF₃COO] → [vacancy] + MgF(CF₃COO). In r²SCAN+rVV10 the vacancy can heal by 1.0 eV.", "r²SCAN+rVV10": 6.21, "HSE06-D3(BJ)": 5.95, "rev-vdW-DF2": 5.4, "RPBE": 3.93, "ωB97M-V": 6.03}, {"member": "ScF₃(100) at its fivefold site", "note": "[Sc with 1 CF₃COO] → [vacancy] + ScF₂(CF₃COO). In r²SCAN+rVV10 the vacancy can heal by 0.5 eV. Its own record lists a doubt.", "r²SCAN+rVV10": 5.43, "HSE06-D3(BJ)": 5.92, "rev-vdW-DF2": 5.09, "RPBE": 4.55, "ωB97M-V": 5.57}, {"member": "SnF₄(001)", "note": "[Sn with 1 CF₃COO] → [vacancy] + SnF₃(CF₃COO).", "r²SCAN+rVV10": 4.41, "HSE06-D3(BJ)": 3.88, "rev-vdW-DF2": 3.14, "RPBE": 1.04, "ωB97M-V": 4.22}, {"member": "SrF₂(111)", "note": "[Sr with 1 CF₃COO] → [vacancy] + SrF(CF₃COO).", "r²SCAN+rVV10": 6.34, "HSE06-D3(BJ)": 6.24, "rev-vdW-DF2": 5.75, "RPBE": 4.27, "ωB97M-V": 6.41}, {"member": "ZnF₂(110)", "note": "[Zn with 1 CF₃COO] → [vacancy] + ZnF(CF₃COO). In r²SCAN+rVV10 the vacancy can heal by 0.7 eV.", "r²SCAN+rVV10": 4.55, "HSE06-D3(BJ)": 4.03, "rev-vdW-DF2": 3.57, "RPBE": 1.82, "ωB97M-V": 4.38}, {"member": "fluorinated monoclinic HfO₂(-111), with 18.3 F per nm²", "note": "[Hf with 1 CF₃COO] → [vacancy] + HfF₃(CF₃COO). It starts from a rebuilt surface, 1.19 eV below the prepared one in r²SCAN+rVV10, in which the Hf atom has already come out onto the surface, 6.3 Å from its site, and has 6 F as neighbours. An O and an F have also traded sites 8 Å from that atom, which gives 0.2 eV of that gain. With 1 CF₃COO, 1 of the surface's own O has changed site. That state's energy includes this, on which the methods can differ much. With 1 CF₃COO, the Hf atom has moved 6.6 Å from its place in the rebuilt surface. The whole face can rebuild to a lower form. Its own record lists a doubt.", "r²SCAN+rVV10": 3.47, "HSE06-D3(BJ)": 3.17, "rev-vdW-DF2": 2.6, "RPBE": 0.32, "ωB97M-V": 3.59}, {"member": "fluorinated monoclinic ZrO₂(-111), with 18.0 F per nm²", "note": "[Zr with 1 CF₃COO] → [vacancy] + ZrF₃(CF₃COO). It starts from a rebuilt surface, 0.85 eV below the prepared one in r²SCAN+rVV10, in which the Zr atom has already come out onto the surface, 6.4 Å from its site, and has 6 F as neighbours. An O and an F have also traded sites 8 Å from that atom, which gives 0.2 eV of that gain. With 1 CF₃COO, 1 of the surface's own O has changed site. That state's energy includes this, on which the methods can differ much. With 1 CF₃COO, the Zr atom has moved 6.7 Å from its place in the rebuilt surface. The whole face can rebuild to a lower form. Its own record lists a doubt.", "r²SCAN+rVV10": 3.32, "HSE06-D3(BJ)": 3.14, "rev-vdW-DF2": 2.56, "RPBE": 0.25, "ωB97M-V": 3.49}, {"member": "fluorinated rutile SnO₂(110), with 9.3 F per nm²", "note": "[Sn with 1 CF₃COO] → [vacancy] + SnF₃(CF₃COO). Its own record lists a doubt.", "r²SCAN+rVV10": 5.78, "HSE06-D3(BJ)": 5.64, "rev-vdW-DF2": 4.55, "RPBE": 2.24}, {"member": "fluorinated wurtzite ZnO(10-10), with 11.9 F per nm²", "note": "[Zn with 1 CF₃COO] → [vacancy] + ZnF(CF₃COO). With 1 CF₃COO, 1 of the surface's own O has changed site. That state's energy includes this, on which the methods can differ much. With 1 CF₃COO, the Zn atom has moved 4.9 Å from its site, and is already partly removed. Around the vacancy, 1 of the surface's own O has changed site. That state's energy includes this, on which the methods can differ much. The whole face can rebuild to a lower form.", "r²SCAN+rVV10": 3.33, "HSE06-D3(BJ)": 2.96, "rev-vdW-DF2": 2.43, "RPBE": 0.87, "ωB97M-V": 3.18}, {"member": "fluorinated α-Al₂O₃(0001), with 10.2 F per nm²", "note": "[Al with 1 CF₃COO] → [vacancy] + AlF₂(CF₃COO). It starts from a rebuilt surface, 0.97 eV below the prepared one in r²SCAN+rVV10, in which the Al atom has moved 5.5 Å and has 3 F and 3 O as neighbours. Its own record lists a doubt.", "r²SCAN+rVV10": 5.01, "HSE06-D3(BJ)": 4.92, "rev-vdW-DF2": 4.43, "RPBE": 3.23, "ωB97M-V": 4.89}, {"member": "fluorinated α-Al₂O₃(0001), with 15.3 F per nm²", "note": "[Al with 1 CF₃COO] → [vacancy] + AlF₂(CF₃COO). Its own record lists a doubt.", "r²SCAN+rVV10": 3.78, "HSE06-D3(BJ)": 3.57, "rev-vdW-DF2": 2.98, "RPBE": 0.93, "ωB97M-V": 3.72}, {"member": "fluorinated β-Ga₂O₃(010), with 11.6 F per nm²", "note": "[Ga with 1 CF₃COO] → [vacancy] + GaF₂(CF₃COO). In r²SCAN+rVV10 the vacancy can heal by 1.2 eV. The whole face can rebuild to a lower form.", "r²SCAN+rVV10": 5.63, "HSE06-D3(BJ)": 5.01, "rev-vdW-DF2": 4.54, "RPBE": 2.41, "ωB97M-V": 5.6}, {"member": "α-AlF₃(01-12) at its fivefold site", "note": "[Al with 1 CF₃COO] → [vacancy] + AlF₂(CF₃COO). In r²SCAN+rVV10 the vacancy can heal by 0.7 eV.", "r²SCAN+rVV10": 6.52, "HSE06-D3(BJ)": 6.0, "rev-vdW-DF2": 5.51, "RPBE": 3.53, "ωB97M-V": 6.33}, {"member": "α-AlF₃(01-12) at its sixfold site", "note": "[Al with 1 CF₃COO] → [vacancy] + AlF₂(CF₃COO). In r²SCAN+rVV10 the vacancy can heal by 0.8 eV.", "r²SCAN+rVV10": 6.59, "HSE06-D3(BJ)": 6.07, "rev-vdW-DF2": 5.57, "RPBE": 3.61, "ωB97M-V": 6.39}, {"member": "α-AlF₃(01-12) with one added AlF₃ unit", "note": "[Al with 1 CF₃COO] → [vacancy] + AlF₂(CF₃COO). With 1 CF₃COO, the Al atom has moved 4.6 Å from its site. By a learned potential, the surface with 1 CF₃COO on its Al atom and 1 F fewer is metastable by about 0.6 eV.", "r²SCAN+rVV10": 3.78, "HSE06-D3(BJ)": 3.46, "rev-vdW-DF2": 3.2, "RPBE": 1.86, "ωB97M-V": 3.67}, {"member": "β-ZrF₄(100)", "note": "[Zr with 1 CF₃COO] → [vacancy] + ZrF₃(CF₃COO).", "r²SCAN+rVV10": 4.12, "HSE06-D3(BJ)": 3.75, "rev-vdW-DF2": 3.11, "RPBE": 0.65, "ωB97M-V": 4.18}, {"member": "β-ZrF₄(100) with one added ZrF₄ unit", "note": "[Zr with 1 CF₃COO] → [vacancy] + ZrF₃(CF₃COO). It starts from a rebuilt surface, 0.06 eV below the prepared one in r²SCAN+rVV10, in which the Zr atom has 6 F as neighbours. HSE06-D3(BJ), rev-vdW-DF2 and above all RPBE put the prepared surface below the rebuilt one, which shifts their values wherever only one side is rebuilt. With 1 CF₃COO, 1 of the surface's own F has gone to a new site, and that state's energy includes this, on which the methods can differ much.", "r²SCAN+rVV10": 2.92, "HSE06-D3(BJ)": 2.47, "rev-vdW-DF2": 2.05, "RPBE": -0.15, "ωB97M-V": 2.96}], "agreement": {"margin": 0.03, "all methods but RPBE": {"on_each_member's_sign": {"agree": 22, "disagree": 0}, "on_each_pair's_order": {"agree": 206, "disagree": 18, "too_close_to_tell": 7}}, "all methods": {"on_each_member's_sign": {"agree": 21, "disagree": 1}, "on_each_pair's_order": {"agree": 178, "disagree": 44, "too_close_to_tell": 9}}, "HSE06-D3(BJ) against r²SCAN+rVV10": {"on_each_member's_sign": {"agree": 22, "disagree": 0}, "on_each_pair's_order": {"agree": 213, "disagree": 10, "too_close_to_tell": 8}, "mean_difference": -0.309, "mean_absolute_difference_as_percent_of_the_mean_size": 7.6, "mean_absolute_difference_in_changes_between_members_as_percent_of_their_mean_size": 19.5}, "rev-vdW-DF2 against r²SCAN+rVV10": {"on_each_member's_sign": {"agree": 22, "disagree": 0}, "on_each_pair's_order": {"agree": 212, "disagree": 12, "too_close_to_tell": 7}, "mean_difference": -0.881, "mean_absolute_difference_as_percent_of_the_mean_size": 18.4, "mean_absolute_difference_in_changes_between_members_as_percent_of_their_mean_size": 20.6}, "ωB97M-V against r²SCAN+rVV10": {"on_each_member's_sign": {"agree": 21, "disagree": 0}, "on_each_pair's_order": {"agree": 197, "disagree": 5, "too_close_to_tell": 8}, "mean_difference": -0.0448, "mean_absolute_difference_as_percent_of_the_mean_size": 2.6, "mean_absolute_difference_in_changes_between_members_as_percent_of_their_mean_size": 10.8}, "RPBE against r²SCAN+rVV10": {"on_each_member's_sign": {"agree": 21, "disagree": 1}, "on_each_pair's_order": {"agree": 183, "disagree": 37, "too_close_to_tell": 11}, "mean_difference": -2.73, "mean_absolute_difference_as_percent_of_the_mean_size": 57.0, "mean_absolute_difference_in_changes_between_members_as_percent_of_their_mean_size": 60.5}}}, {"quantity": "the energy of the whole removal from this site, in eV", "methods_and_checks": ["A model of a step in thermal atomic layer etching. Materials and reagents are varied systematically, so this pair needn't be a known or workable etch. Each value is the energy of its equation's right side less the left, so a large positive one is a very unfavourable step. What isn't in square brackets is a gas. Each gas is the one written molecule, though some would condense or form dimers, as those of Al and Ga do strongly. Plane-wave PAW DFT, with no zero-point terms. Learned potentials proposed the structures, r²SCAN+rVV10 converged them, and any other method is a single point on those. RPBE has no dispersion term, so can put a state that dispersion binds, as it does a large adsorbed molecule, far too high. This sort missed our check against the temperatures at which chlorosilanes and TiCl₄ begin to etch fluoride powders, which tests only an order. Over 17 cases, the energy of an atom's whole removal from one flat face in r²SCAN+rVV10 put 28 of 38 like pairs (74%) in the measured order, where the mark was 75% and chance gives 50%. Those cases rest on seven slabs, and no other ligand or sort of surface was tested. With two or more ligands on the atom, one search alone can miss a far lower form. "], "members": [{"member": "GaF₃(01-12) at its fivefold site", "note": "[surface] + CF₃COOH → [vacancy] + GaF₂(CF₃COO) + HF. In r²SCAN+rVV10 the vacancy can heal by 1.1 eV.", "r²SCAN+rVV10": 4.41, "HSE06-D3(BJ)": 3.92, "rev-vdW-DF2": 3.47, "RPBE": 2.13, "ωB97M-V": 4.23}, {"member": "HfF₄(100)", "note": "[surface] + CF₃COOH → [vacancy] + HfF₃(CF₃COO) + HF.", "r²SCAN+rVV10": 3.89, "HSE06-D3(BJ)": 3.48, "rev-vdW-DF2": 3.0, "RPBE": 1.25, "ωB97M-V": 3.91}, {"member": "InF₃(01-12)", "note": "[surface] + CF₃COOH → [vacancy] + InF₂(CF₃COO) + HF.", "r²SCAN+rVV10": 4.31, "HSE06-D3(BJ)": 3.89, "rev-vdW-DF2": 3.38, "RPBE": 2.15, "ωB97M-V": 4.16}, {"member": "LaF₃(0001)", "note": "[surface] + CF₃COOH → [vacancy] + LaF₂(CF₃COO) + HF.", "r²SCAN+rVV10": 6.04, "HSE06-D3(BJ)": 5.58, "rev-vdW-DF2": 5.12, "RPBE": 2.94, "ωB97M-V": 6.19}, {"member": "LiF(100)", "note": "[surface] + CF₃COOH → [vacancy] + Li(CF₃COO) + HF.", "r²SCAN+rVV10": 3.53, "HSE06-D3(BJ)": 3.57, "rev-vdW-DF2": 3.22, "RPBE": 2.69, "ωB97M-V": 3.45}, {"member": "MgF₂(110)", "note": "[surface] + CF₃COOH → [vacancy] + MgF(CF₃COO) + HF. In r²SCAN+rVV10 the vacancy can heal by 1.0 eV.", "r²SCAN+rVV10": 5.75, "HSE06-D3(BJ)": 5.49, "rev-vdW-DF2": 5.05, "RPBE": 4.04, "ωB97M-V": 5.53}, {"member": "ScF₃(100) at its fivefold site", "note": "[surface] + CF₃COOH → [vacancy] + ScF₂(CF₃COO) + HF. In r²SCAN+rVV10 the vacancy can heal by 0.5 eV. Its own record lists a doubt.", "r²SCAN+rVV10": 4.68, "HSE06-D3(BJ)": 5.17, "rev-vdW-DF2": 4.48, "RPBE": 4.38, "ωB97M-V": 4.75}, {"member": "SnF₄(001)", "note": "[surface] + CF₃COOH → [vacancy] + SnF₃(CF₃COO) + HF.", "r²SCAN+rVV10": 4.48, "HSE06-D3(BJ)": 4.02, "rev-vdW-DF2": 3.25, "RPBE": 1.58, "ωB97M-V": 4.28}, {"member": "SrF₂(111)", "note": "[surface] + CF₃COOH → [vacancy] + SrF(CF₃COO) + HF.", "r²SCAN+rVV10": 6.2, "HSE06-D3(BJ)": 6.05, "rev-vdW-DF2": 5.7, "RPBE": 4.6, "ωB97M-V": 6.26}, {"member": "ZnF₂(110)", "note": "[surface] + CF₃COOH → [vacancy] + ZnF(CF₃COO) + HF. In r²SCAN+rVV10 the vacancy can heal by 0.7 eV.", "r²SCAN+rVV10": 3.9, "HSE06-D3(BJ)": 3.45, "rev-vdW-DF2": 3.05, "RPBE": 1.84, "ωB97M-V": 3.72}, {"member": "fluorinated monoclinic HfO₂(-111), with 18.3 F per nm²", "note": "[surface] + CF₃COOH → [vacancy] + HfF₃(CF₃COO) + HF. It starts from a rebuilt surface, 1.19 eV below the prepared one in r²SCAN+rVV10, in which the Hf atom has already come out onto the surface, 6.3 Å from its site, and has 6 F as neighbours. An O and an F have also traded sites 8 Å from that atom, which gives 0.2 eV of that gain. The whole face can rebuild to a lower form. Its own record lists a doubt.", "r²SCAN+rVV10": 3.02, "HSE06-D3(BJ)": 2.84, "rev-vdW-DF2": 2.5, "RPBE": 1.47, "ωB97M-V": 3.09}, {"member": "fluorinated monoclinic ZrO₂(-111), with 18.0 F per nm²", "note": "[surface] + CF₃COOH → [vacancy] + ZrF₃(CF₃COO) + HF. It starts from a rebuilt surface, 0.85 eV below the prepared one in r²SCAN+rVV10, in which the Zr atom has already come out onto the surface, 6.4 Å from its site, and has 6 F as neighbours. An O and an F have also traded sites 8 Å from that atom, which gives 0.2 eV of that gain. The whole face can rebuild to a lower form. Its own record lists a doubt.", "r²SCAN+rVV10": 2.92, "HSE06-D3(BJ)": 2.74, "rev-vdW-DF2": 2.42, "RPBE": 1.36, "ωB97M-V": 2.97}, {"member": "fluorinated rutile SnO₂(110), with 9.3 F per nm²", "note": "[surface] + CF₃COOH → [vacancy] + SnF₃(CF₃COO) + HF. Its own record lists a doubt.", "r²SCAN+rVV10": 5.87, "HSE06-D3(BJ)": 5.72, "rev-vdW-DF2": 4.66, "RPBE": 2.78, "ωB97M-V": 5.97}, {"member": "fluorinated wurtzite ZnO(10-10), with 11.9 F per nm²", "note": "[surface] + CF₃COOH → [vacancy] + ZnF(CF₃COO) + HF. Around the vacancy, 1 of the surface's own O has changed site. That state's energy includes this, on which the methods can differ much. The whole face can rebuild to a lower form.", "r²SCAN+rVV10": 2.63, "HSE06-D3(BJ)": 2.46, "rev-vdW-DF2": 2.17, "RPBE": 1.42, "ωB97M-V": 2.54}, {"member": "fluorinated α-Al₂O₃(0001), with 10.2 F per nm²", "note": "[surface] + CF₃COOH → [vacancy] + AlF₂(CF₃COO) + HF. It starts from a rebuilt surface, 0.97 eV below the prepared one in r²SCAN+rVV10, in which the Al atom has moved 5.5 Å and has 3 F and 3 O as neighbours. Its own record lists a doubt.", "r²SCAN+rVV10": 4.22, "HSE06-D3(BJ)": 4.06, "rev-vdW-DF2": 3.73, "RPBE": 2.79, "ωB97M-V": 4.09}, {"member": "fluorinated α-Al₂O₃(0001), with 15.3 F per nm²", "note": "[surface] + CF₃COOH → [vacancy] + AlF₂(CF₃COO) + HF. Its own record lists a doubt.", "r²SCAN+rVV10": 4.62, "HSE06-D3(BJ)": 4.37, "rev-vdW-DF2": 3.85, "RPBE": 2.37, "ωB97M-V": 4.46}, {"member": "fluorinated β-Ga₂O₃(010), with 11.6 F per nm²", "note": "[surface] + CF₃COOH → [vacancy] + GaF₂(CF₃COO) + HF. In r²SCAN+rVV10 the vacancy can heal by 1.2 eV. The whole face can rebuild to a lower form.", "r²SCAN+rVV10": 4.62, "HSE06-D3(BJ)": 4.04, "rev-vdW-DF2": 3.72, "RPBE": 2.06, "ωB97M-V": 4.59}, {"member": "α-AlF₃(01-12) at its fivefold site", "note": "[surface] + CF₃COOH → [vacancy] + AlF₂(CF₃COO) + HF. In r²SCAN+rVV10 the vacancy can heal by 0.7 eV.", "r²SCAN+rVV10": 5.46, "HSE06-D3(BJ)": 5.0, "rev-vdW-DF2": 4.6, "RPBE": 3.16, "ωB97M-V": 5.25}, {"member": "α-AlF₃(01-12) at its sixfold site", "note": "[surface] + CF₃COOH → [vacancy] + AlF₂(CF₃COO) + HF. In r²SCAN+rVV10 the vacancy can heal by 0.8 eV.", "r²SCAN+rVV10": 5.52, "HSE06-D3(BJ)": 5.07, "rev-vdW-DF2": 4.66, "RPBE": 3.24, "ωB97M-V": 5.31}, {"member": "α-AlF₃(01-12) with one added AlF₃ unit", "note": "[surface] + CF₃COOH → [vacancy] + AlF₂(CF₃COO) + HF.", "r²SCAN+rVV10": 3.28, "HSE06-D3(BJ)": 2.96, "rev-vdW-DF2": 2.7, "RPBE": 1.74, "ωB97M-V": 3.11}, {"member": "β-ZrF₄(100)", "note": "[surface] + CF₃COOH → [vacancy] + ZrF₃(CF₃COO) + HF.", "r²SCAN+rVV10": 3.71, "HSE06-D3(BJ)": 3.38, "rev-vdW-DF2": 2.89, "RPBE": 1.12, "ωB97M-V": 3.75}, {"member": "β-ZrF₄(100) with one added ZrF₄ unit", "note": "[surface] + CF₃COOH → [vacancy] + ZrF₃(CF₃COO) + HF. It starts from a rebuilt surface, 0.06 eV below the prepared one in r²SCAN+rVV10, in which the Zr atom has 6 F as neighbours. HSE06-D3(BJ), rev-vdW-DF2 and above all RPBE put the prepared surface below the rebuilt one, which shifts their values wherever only one side is rebuilt.", "r²SCAN+rVV10": 2.36, "HSE06-D3(BJ)": 1.82, "rev-vdW-DF2": 1.54, "RPBE": -0.4, "ωB97M-V": 2.38}], "agreement": {"margin": 0.03, "all methods but RPBE": {"on_each_member's_sign": {"agree": 22, "disagree": 0}, "on_each_pair's_order": {"agree": 210, "disagree": 14, "too_close_to_tell": 7}}, "all methods": {"on_each_member's_sign": {"agree": 21, "disagree": 1}, "on_each_pair's_order": {"agree": 184, "disagree": 42, "too_close_to_tell": 5}}, "HSE06-D3(BJ) against r²SCAN+rVV10": {"on_each_member's_sign": {"agree": 22, "disagree": 0}, "on_each_pair's_order": {"agree": 217, "disagree": 9, "too_close_to_tell": 5}, "mean_difference": -0.288, "mean_absolute_difference_as_percent_of_the_mean_size": 7.8, "mean_absolute_difference_in_changes_between_members_as_percent_of_their_mean_size": 18.6}, "rev-vdW-DF2 against r²SCAN+rVV10": {"on_each_member's_sign": {"agree": 22, "disagree": 0}, "on_each_pair's_order": {"agree": 217, "disagree": 9, "too_close_to_tell": 5}, "mean_difference": -0.739, "mean_absolute_difference_as_percent_of_the_mean_size": 17.0, "mean_absolute_difference_in_changes_between_members_as_percent_of_their_mean_size": 22.8}, "ωB97M-V against r²SCAN+rVV10": {"on_each_member's_sign": {"agree": 22, "disagree": 0}, "on_each_pair's_order": {"agree": 227, "disagree": 0, "too_close_to_tell": 4}, "mean_difference": -0.065, "mean_absolute_difference_as_percent_of_the_mean_size": 2.7, "mean_absolute_difference_in_changes_between_members_as_percent_of_their_mean_size": 10.6}, "RPBE against r²SCAN+rVV10": {"on_each_member's_sign": {"agree": 21, "disagree": 1}, "on_each_pair's_order": {"agree": 188, "disagree": 39, "too_close_to_tell": 4}, "mean_difference": -2.03, "mean_absolute_difference_as_percent_of_the_mean_size": 46.9, "mean_absolute_difference_in_changes_between_members_as_percent_of_their_mean_size": 63.4}}}, {"quantity": "the energy of the whole removal from the bulk crystal, in eV", "methods_and_checks": ["A model of a step in thermal atomic layer etching. Materials and reagents are varied systematically, so this pair needn't be a known or workable etch. Each value is the energy of its equation's right side less the left, so a large positive one is a very unfavourable step. What isn't in square brackets is a gas. Each gas is the one written molecule, though some would condense or form dimers, as those of Al and Ga do strongly. Plane-wave PAW DFT, with no zero-point terms. Learned potentials proposed the structures, r²SCAN+rVV10 converged them, and any other method is a single point on those. RPBE has no dispersion term, so can put a state that dispersion binds, as it does a large adsorbed molecule, far too high. This sort missed our check against the temperatures at which chlorosilanes and TiCl₄ begin to etch fluoride powders, which tests only an order. Over 17 cases, the energy of an atom's whole removal from one flat face in r²SCAN+rVV10 put 28 of 38 like pairs (74%) in the measured order, where the mark was 75% and chance gives 50%. Those cases rest on seven slabs, and no other ligand or sort of surface was tested. With two or more ligands on the atom, one search alone can miss a far lower form. "], "members": [{"member": "GaF₃(01-12) at its fivefold site", "note": "[Ga's share of the crystal] + CF₃COOH → GaF₂(CF₃COO) + HF. It doesn't depend on the face.", "r²SCAN+rVV10": 2.58, "HSE06-D3(BJ)": 2.22, "rev-vdW-DF2": 1.95, "RPBE": 0.99, "ωB97M-V": 2.44}, {"member": "HfF₄(100)", "note": "[Hf's share of the crystal] + CF₃COOH → HfF₃(CF₃COO) + HF. It doesn't depend on the face.", "r²SCAN+rVV10": 2.96, "HSE06-D3(BJ)": 2.64, "rev-vdW-DF2": 2.29, "RPBE": 0.93, "ωB97M-V": 3.0}, {"member": "InF₃(01-12)", "note": "[In's share of the crystal] + CF₃COOH → InF₂(CF₃COO) + HF. It doesn't depend on the face.", "r²SCAN+rVV10": 3.12, "HSE06-D3(BJ)": 2.81, "rev-vdW-DF2": 2.47, "RPBE": 1.6, "ωB97M-V": 2.99}, {"member": "LaF₃(0001)", "note": "[La's share of the crystal] + CF₃COOH → LaF₂(CF₃COO) + HF. It doesn't depend on the face.", "r²SCAN+rVV10": 4.31, "HSE06-D3(BJ)": 4.11, "rev-vdW-DF2": 3.72, "RPBE": 2.27, "ωB97M-V": 4.42}, {"member": "LiF(100)", "note": "[Li's share of the crystal] + CF₃COOH → Li(CF₃COO) + HF. It doesn't depend on the face.", "r²SCAN+rVV10": 2.37, "HSE06-D3(BJ)": 2.46, "rev-vdW-DF2": 2.16, "RPBE": 1.77, "ωB97M-V": 2.31}, {"member": "MgF₂(110)", "note": "[Mg's share of the crystal] + CF₃COOH → MgF(CF₃COO) + HF. It doesn't depend on the face.", "r²SCAN+rVV10": 3.92, "HSE06-D3(BJ)": 3.77, "rev-vdW-DF2": 3.44, "RPBE": 2.71, "ωB97M-V": 3.75}, {"member": "ScF₃(100) at its fivefold site", "note": "[Sc's share of the crystal] + CF₃COOH → ScF₂(CF₃COO) + HF. It doesn't depend on the face. Its own record lists a doubt.", "r²SCAN+rVV10": 3.4, "HSE06-D3(BJ)": 3.34, "rev-vdW-DF2": 2.97, "RPBE": 2.29, "ωB97M-V": 3.44}, {"member": "SnF₄(001)", "note": "[Sn's share of the crystal] + CF₃COOH → SnF₃(CF₃COO) + HF. It doesn't depend on the face.", "r²SCAN+rVV10": 2.05, "HSE06-D3(BJ)": 1.72, "rev-vdW-DF2": 1.44, "RPBE": 0.41, "ωB97M-V": 1.94}, {"member": "SrF₂(111)", "note": "[Sr's share of the crystal] + CF₃COOH → SrF(CF₃COO) + HF. It doesn't depend on the face.", "r²SCAN+rVV10": 4.04, "HSE06-D3(BJ)": 3.98, "rev-vdW-DF2": 3.68, "RPBE": 2.84, "ωB97M-V": 4.02}, {"member": "ZnF₂(110)", "note": "[Zn's share of the crystal] + CF₃COOH → ZnF(CF₃COO) + HF. It doesn't depend on the face.", "r²SCAN+rVV10": 2.72, "HSE06-D3(BJ)": 2.44, "rev-vdW-DF2": 2.12, "RPBE": 1.29, "ωB97M-V": 2.59}, {"member": "α-AlF₃(01-12) at its fivefold site", "note": "[Al's share of the crystal] + CF₃COOH → AlF₂(CF₃COO) + HF. It doesn't depend on the face.", "r²SCAN+rVV10": 3.19, "HSE06-D3(BJ)": 2.91, "rev-vdW-DF2": 2.68, "RPBE": 1.74, "ωB97M-V": 3.05}, {"member": "α-AlF₃(01-12) at its sixfold site", "note": "[Al's share of the crystal] + CF₃COOH → AlF₂(CF₃COO) + HF. It doesn't depend on the face.", "r²SCAN+rVV10": 3.19, "HSE06-D3(BJ)": 2.91, "rev-vdW-DF2": 2.68, "RPBE": 1.74, "ωB97M-V": 3.05}, {"member": "α-AlF₃(01-12) with one added AlF₃ unit", "note": "[Al's share of the crystal] + CF₃COOH → AlF₂(CF₃COO) + HF. It doesn't depend on the face.", "r²SCAN+rVV10": 3.19, "HSE06-D3(BJ)": 2.91, "rev-vdW-DF2": 2.68, "RPBE": 1.74, "ωB97M-V": 3.05}, {"member": "β-ZrF₄(100)", "note": "[Zr's share of the crystal] + CF₃COOH → ZrF₃(CF₃COO) + HF. It doesn't depend on the face.", "r²SCAN+rVV10": 2.85, "HSE06-D3(BJ)": 2.57, "rev-vdW-DF2": 2.21, "RPBE": 0.84, "ωB97M-V": 2.88}, {"member": "β-ZrF₄(100) with one added ZrF₄ unit", "note": "[Zr's share of the crystal] + CF₃COOH → ZrF₃(CF₃COO) + HF. It doesn't depend on the face.", "r²SCAN+rVV10": 2.85, "HSE06-D3(BJ)": 2.57, "rev-vdW-DF2": 2.21, "RPBE": 0.84, "ωB97M-V": 2.88}], "agreement": {"margin": 0.03, "all methods but RPBE": {"on_each_member's_sign": {"agree": 15, "disagree": 0}, "on_each_pair's_order": {"agree": 98, "disagree": 2, "too_close_to_tell": 5}}, "all methods": {"on_each_member's_sign": {"agree": 15, "disagree": 0}, "on_each_pair's_order": {"agree": 82, "disagree": 14, "too_close_to_tell": 9}}, "HSE06-D3(BJ) against r²SCAN+rVV10": {"on_each_member's_sign": {"agree": 15, "disagree": 0}, "on_each_pair's_order": {"agree": 99, "disagree": 1, "too_close_to_tell": 5}, "mean_difference": -0.225, "mean_absolute_difference_as_percent_of_the_mean_size": 7.6, "mean_absolute_difference_in_changes_between_members_as_percent_of_their_mean_size": 18.7}, "rev-vdW-DF2 against r²SCAN+rVV10": {"on_each_member's_sign": {"agree": 15, "disagree": 0}, "on_each_pair's_order": {"agree": 99, "disagree": 2, "too_close_to_tell": 4}, "mean_difference": -0.536, "mean_absolute_difference_as_percent_of_the_mean_size": 17.2, "mean_absolute_difference_in_changes_between_members_as_percent_of_their_mean_size": 19.6}, "ωB97M-V against r²SCAN+rVV10": {"on_each_member's_sign": {"agree": 15, "disagree": 0}, "on_each_pair's_order": {"agree": 100, "disagree": 0, "too_close_to_tell": 5}, "mean_difference": -0.062, "mean_absolute_difference_as_percent_of_the_mean_size": 3.1, "mean_absolute_difference_in_changes_between_members_as_percent_of_their_mean_size": 14.6}, "RPBE against r²SCAN+rVV10": {"on_each_member's_sign": {"agree": 15, "disagree": 0}, "on_each_pair's_order": {"agree": 83, "disagree": 14, "too_close_to_tell": 8}, "mean_difference": -1.52, "mean_absolute_difference_as_percent_of_the_mean_size": 48.7, "mean_absolute_difference_in_changes_between_members_as_percent_of_their_mean_size": 64.1}}}]}